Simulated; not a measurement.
{"formula": "U2Mo3Si4", "space_group": "P2_1/c", "property": "orbital make-up of the electronic states", "method": {"name": "r²SCAN, with Löwdin's projections of the states", "program": "our DFT code", "known_error": "In our tests on 61 crystals, our DFT code and VASP agreed within 0.05 eV on a centre and 1 point on a share nine times in ten, but another choice of orbitals often changes a share by 10 to 60% of itself, and typically moves a centre by 0.1 eV, or by 0.3 for an early metal's d and 0.7 for a metal's p."}, "notes": ["Our DFT code projects the states on free atoms' orbitals, made orthogonal by Löwdin's method, and our own script averages over energy, so counts and shares are approximate.", "A shell's centre is the mean energy of the middle 80% of its filled states, over all its element's atoms, and its marks are the means around their 10% and 90% points. Its count includes its share of the bonds, so a formally empty shell has one too.", "Energies are from the Fermi level, and states are counted down to −12 eV, or −17 for U 6d, Mo 4d and Si 3p. A shell may have gaps between its marks, so its centre is a mean and needn't be a level. Weight in a distant band can pull a mark far out, and the centre too.", "In reality the 5f states of U are much changed by spin–orbit coupling and by correlation, which are left out, so their figures are only a rough guide.", "Densities of states are of both spins, and are converged to about 5%, except beside narrow peaks and in dips. Those at the Fermi level are averaged over about 0.1 eV, so beside a steep edge they take in its tail.", "The rest of the states lies in shells that aren't named, such as most elements' outer s, or in no orbital, as between the atoms. Most metals' empty p shells aren't projected on, so their neighbours' counts and shares take in part of that weight.", "The d shell of U is wide enough to take in part of the neighbours' states, so its weight in the filled states and at the Fermi level can be too high.", "The remaining notes are on the crystal's structure and ground state.", "A partly filled 5f shell has several states in r²SCAN, and a calculation can end in one that is up to 0.1 eV per atom above the lowest, with another gap and another ranking of the magnetic orders. In our tests, r²SCAN's volumes for metals with moments on uranium ran from 4% too small to 7% too large.", "DFT can miss strong correlation in the 5f bands of uranium, so the real states at the Fermi level may be quite different.", "r²SCAN can give a metal moments that are too large, or that the real one lacks, and can choose the wrong order."], "caution": "The crystal's structure or ground state is in some doubt; see the notes after the results.", "values": {"filled_shells": {"U 6d": {"electrons_per_atom": 3.1, "centre_eV": -3.32, "lower_mark_eV": -8.3, "upper_mark_eV": -0.9}, "U 5f": {"electrons_per_atom": 2.9, "centre_eV": -0.78, "lower_mark_eV": -2.7, "upper_mark_eV": -0.2}, "Mo 4d": {"electrons_per_atom": 5.3, "centre_eV": -2.51, "lower_mark_eV": -5.6, "upper_mark_eV": -0.7}, "Si 3p": {"electrons_per_atom": 2.5, "centre_eV": -3.47, "lower_mark_eV": -6.1, "upper_mark_eV": -1.5}}, "states_at_the_fermi_level_per_eV_per_atom": 0.64, "mean_states_per_eV_per_atom_in_ranges_from_the_fermi_level": {"−1.5 to 0 eV": 0.84, "−0.3 to 0 eV": 0.69, "0 to 0.3 eV": 0.72, "0 to 1.5 eV": 1.14}, "shares_at_the_fermi_level_percent": {"U 5f": 49, "Mo 4d": 35, "U 6d": 7, "Si 3p": 6, "the rest": 3}, "states_at_the_fermi_level_per_eV_per_atom_of_its_element": {"U 6d": 0.21, "U 5f": 1.4, "Mo 4d": 0.66, "Si 3p": 0.079}}, "structure": {"cell": {"a": 6.901, "b": 6.935, "c": 6.729, "beta": 109.41}, "sites": [["U", "4e", 0.3116, 0.1659, 0.4412], ["Mo", "2a", 0, 0, 0], ["Mo", "4e", 0.2569, 0.6648, 0.2464], ["Si", "4e", 0.0036, 0.6332, 0.8689], ["Si", "4e", 0.4079, 0.5435, 0.6265]], "relaxed_in": "r²SCAN", "starting_structure": "a calculated one from the Materials Project"}, "ground_state": {"method": "r²SCAN", "program": "our DFT code", "energy_above_hull_meV_per_atom": 0, "magnetic_order": "ferromagnetic"}, "notes_on_the_results": {"notes": ["Within 1.5 eV of the Fermi level the density of states, per eV and atom and averaged over about 0.1 eV, is highest (1.66) at +1.20 eV. Within 1.5 eV of the Fermi level it is lowest (0.61) at −1.05 eV.", "The remaining notes are on the crystal's structure and ground state.", "The ground state's moments on uranium are the spins alone, without the orbital moments that spin–orbit coupling brings. The real moments on uranium, and their order, may be quite different, and in many such metals they vanish."]}, "run_times": {"this_property": ["Our DFT code, r²SCAN single point with density of states (18 atoms, 180 k-points, 1,100-point k-mesh for the density of states, spin-polarised): 3.2 min on 16 vCPUs (AMD EPYC)."]}}